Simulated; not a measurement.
{"formula": "Zr6PdN", "space_group": "P-1", "property": "electric field gradients and quadrupole couplings", "method": {"name": "r²SCAN", "program": "dft", "known_error": "In our tests on 74 crystals, 83 quadrupole couplings of various elements lay typically 10% from the measured ones, and within 25% four times in five, though small ones can be far off."}, "notes": ["The gradients are for atoms at rest. Vzz is the tensor's principal value of largest size. A coupling is the size of eQVzz/h, for the isotope's tabulated quadrupole moment Q (Stone, IAEA, INDC(NDS)-0833, 2021). A site's number counts its element's sites in the structure's order."], "caution": "Some of these results are doubtful; see the notes after them.", "values": {"sites": {"Zr1": {"Vzz_1e21_V_per_m2": -13.3, "asymmetry": 0.69, "isotope": "91Zr", "quadrupole_coupling_size_MHz": 56.6, "highest_NQR_line_MHz": 15.7}, "Zr2": {"Vzz_1e21_V_per_m2": -10.5, "asymmetry": 0.66, "isotope": "91Zr", "quadrupole_coupling_size_MHz": 44.5, "highest_NQR_line_MHz": 12.5}, "Zr3": {"Vzz_1e21_V_per_m2": 3.59, "asymmetry": 0.91, "isotope": "91Zr", "quadrupole_coupling_size_MHz": 15.3, "highest_NQR_line_MHz": 4.1}, "Pd": {"Vzz_1e21_V_per_m2": null}, "N": {"Vzz_1e21_V_per_m2": 1.18, "asymmetry": 0.69, "Vzz_axis": "towards a neighbouring Zr", "isotope": "14N", "quadrupole_coupling_size_MHz": 0.585, "highest_NQR_line_MHz": 0.539}}}, "structure": {"cell": {"a": 5.132, "b": 5.733, "c": 5.888, "alpha": 98.08, "beta": 112.83, "gamma": 90.86}, "sites": [["Zr", "2i", 0.1091, 0.6316, 0.2464], ["Zr", "2i", 0.2666, 0.1785, 0.5222], ["Zr", "2i", 0.4362, 0.7067, 0.8396], ["Pd", "1a", 0, 0, 0], ["N", "1h", 0.5, 0.5, 0.5]], "relaxed_in": "r²SCAN", "starting_structure": "a calculated one from the Alexandria database"}, "ground_state": {"method": "r²SCAN", "program": "dft", "energy_above_hull_meV_per_atom": 102, "magnetic_order": "none"}, "notes_on_the_results": {"notes": ["In 10²¹ V/m², Vzz comes out as +11.6 (asymmetry 0.25) at Pd. That isn't given as a value, since it's what is left of large parts that cancel, on which our codes have disagreed.", "By Löwdin's projections, N's p orbital along the axis of Vzz holds 1.39 electrons, and the two across it 1.41 each on average. These counts move charge from anions to cations, so they compare only between sites with like neighbours, and to about 0.03 electron. In our tests an imbalance of under 0.2 electron followed the gradient poorly.", "At Zr1, Zr2 and Zr3, a coarser mesh of k-points may change the gradient by up to a quarter, or by 0.04 × 10²¹ V/m² where it is small.", "Where the asymmetry is near 1, Vzz's sign and axis say little."]}, "run_times": {"this_property": ["r²SCAN single point with electric field gradients, 2 runs (8 atoms): 20 s (1,320 k-points) and 2.3 min (2,704 k-points) on 16 vCPUs.", "r²SCAN single point (8 atoms, 640 k-points): 25 s on 16 vCPUs (Intel Xeon).", "Together these used 49 vCPU-minutes."]}}